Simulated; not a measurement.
{"material": "HfO2 with Y on 6.25% of the cation sites and compensating vacancies on 1.56% of the O sites, with the dopants filling adjacent cation planes in turn, normal to the polar phase's b axis, stress-free", "wanted": "its permittivity, stiffness and piezoelectric constants", "series": ["HfO2 with 2 Y on cation sites and 1 anion vacancy, in a cell of 32 formula units, stress-free: the dopants' arrangement changes", "HfO2 with 2 X on cation sites and 1 anion vacancy, in a cell of 32 formula units, with the dopants filling adjacent cation planes in turn, normal to the polar phase's b axis, stress-free: the element X changes", "HfO2 with 2n Y on cation sites and n anion vacancies, in a cell of 32 formula units, with the dopants filling adjacent cation planes in turn, normal to the polar phase's b axis, stress-free: the number n changes"], "method": "Plane-wave PAW DFT in our DFT code, at 0 K, in a neutral periodic cell of 32 formula units, Hf30Y2O63, with a smooth cutoff centred at 570 eV (510 in HSE06). Structures were searched with the learned potential PET-MAD, and relaxed on the forces of r²SCAN+rVV10. Vacancies and guest anions are on the lowest sites that a search of each stress-free phase found. The search for the tetragonal phase leans against forms in which Hf and Zr lose their eighth bond, so such a form can lie lower. The cell's edges are relaxed and its angles held, but for the monoclinic one. Values in r²SCAN, PBEsol, LDA and HSE06 are each relaxed again in that functional, on its own lattice. Gaps are between the last filled and the first empty level on four k-points that include Γ, after a search for lower electronic states. Optical permittivities and Born charges are by perturbation theory, on k-points that our DFT code refines. The ions' harmonic response, the stiffness and the Berry phases are by finite differences on the k-point (¼, ¼, ¼), and in HSE06 on those four points.", "definitions": "Permittivities are relative and at fixed strain, stiffnesses are at fixed field, and piezoelectric constants are the proper ones. All are those of one domain, with no part from moving walls, hopping defects or a change of phase. Axes 1, 2 and 3 are x, y and z, which lie along or near each cell's a, b and c. In the polar phase a is the long axis, and c points along the polarisation as counted from the fluorite structure. The tetragonal phase has a cell like the fluorite's, and its fourfold axis is that of its largest shift, which is usually a. d33f is along c, with the plane across it clamped. A mean is a third of the trace. The effective polar frequency is that at which one vibration with all the Born charges' strength would give the ions' part of the permittivity. The shifts are means along axis 3, for a field or a strain along it, and linearity is tested only there. Coordinations are Hoppe's effective ones.", "known_errors": ["Mean errors of r²SCAN+rVV10 against measurements at room temperature, with marks that were set beforehand: monoclinic and polar fluorites' static permittivity, 17% on 4 values (mark 25%); bulk yttria-stabilised zirconia's static permittivity, 21% on 4 values (mark 20%) and 44% on 1 change with doping, which misses; doped tetragonal and cubic films' static permittivity, 41% on 6 values (mark 25%), which misses; yttria-stabilised zirconia's optical permittivity, 9% on 1 value (mark 10%).", "For HfO2 and its alloys alone, the sizes were off by these amounts: static permittivity −31 to +145% (8 values).", "For ZrO2 and its alloys alone, the sizes were off by these amounts: static permittivity −11 to +27% (6 values); optical permittivity +9% (1 value).", "Laboratories differ by up to about half on these permittivities. Stiffnesses, piezoelectric constants, strained films and uncompensated vacancies weren't checked against measurements.", "Against denser k-meshes, in one or two doped cells, the semilocal permittivities, stiffnesses and e33 moved by 0.2% at most, and the shears' e by under 2%, but the one k-point splits tetragonal HfO2's two equal principal values by up to 6%.", "In 16 polar cells VASP, along our DFT code's patterns of shifts, differed on average by 2.9% in the ions' part of ε33, 3.7% in e33 and 0.6% in C33.", "In 3 doped hafnias, the standard deviation between two or three quasi-random arrangements was 0 to 2% in the monoclinic phase's mean static permittivity, 1 to 5% in the polar one's, 18 to 39% in the tetragonal one's and 7 to 43% in e33.", "In 5 doped zirconias, the standard deviation between two or three quasi-random arrangements was 0 to 1% in the monoclinic phase's mean static permittivity, 1 to 10% in the polar one's, 2 to 7% in the tetragonal one's and 3 to 32% in e33."], "doubts": ["Some of these results are doubtful; see the notes after them."], "phases": {"polar orthorhombic (Pca2₁)": {"mean_static_permittivity": {"r²SCAN+rVV10": 21.3, "r²SCAN": 22.1, "PBEsol": 22.6, "LDA": 21.4, "HSE06": 21.3}, "static_permittivity_11_22_33": {"r²SCAN+rVV10": [18.8, 22.4, 22.7], "r²SCAN": [19.3, 23.4, 23.6], "PBEsol": [20.0, 24.2, 23.7], "LDA": [19.0, 22.9, 22.3], "HSE06": [18.5, 22.3, 23.1]}, "mean_optical_permittivity": {"r²SCAN+rVV10": 4.67, "r²SCAN": 4.64, "PBEsol": 5.07, "LDA": 5.09, "HSE06": 4.36}, "e33_C_per_m2": {"r²SCAN+rVV10": -1.53, "r²SCAN": -1.4, "PBEsol": -1.44, "LDA": -1.59, "HSE06": -1.4}, "e31_C_per_m2": {"r²SCAN+rVV10": -1.52, "r²SCAN": -1.81, "PBEsol": -1.48, "LDA": -1.18, "HSE06": -1.84}, "e32_C_per_m2": {"r²SCAN+rVV10": -1.52, "r²SCAN": -1.53, "PBEsol": -1.46, "LDA": -1.42, "HSE06": -1.48}, "e15_C_per_m2": {"r²SCAN+rVV10": -0.22, "r²SCAN": -0.3, "PBEsol": -0.22, "LDA": -0.14, "HSE06": -0.31}, "e24_C_per_m2": {"r²SCAN+rVV10": 0.59, "r²SCAN": 0.57, "PBEsol": 0.63, "LDA": 0.67, "HSE06": 0.49}, "d33_pm_per_V": {"r²SCAN+rVV10": -2.6, "r²SCAN": -2.0, "PBEsol": -2.4, "LDA": -3.1, "HSE06": -2.0}, "d31_pm_per_V": {"r²SCAN+rVV10": -2.3, "r²SCAN": -3.6, "PBEsol": -2.4, "LDA": -1.0, "HSE06": -3.9}, "d32_pm_per_V": {"r²SCAN+rVV10": -2.2, "r²SCAN": -2.0, "PBEsol": -2.2, "LDA": -2.2, "HSE06": -1.8}, "d15_pm_per_V": {"r²SCAN+rVV10": -2.6, "r²SCAN": -3.7, "PBEsol": -2.8, "LDA": -1.6, "HSE06": -4.0}, "d24_pm_per_V": {"r²SCAN+rVV10": 6.3, "r²SCAN": 6.3, "PBEsol": 7.4, "LDA": 7.4, "HSE06": 5.3}, "d33f_pm_per_V": {"r²SCAN+rVV10": -3.99, "r²SCAN": -3.63, "PBEsol": -3.9, "LDA": -4.18, "HSE06": -3.56}, "C11_C22_C33_GPa": {"r²SCAN+rVV10": [389, 395, 386], "r²SCAN": [365, 393, 388], "PBEsol": [371, 378, 370], "LDA": [408, 396, 383], "HSE06": [358, 400, 395]}, "C23_C13_C12_GPa": {"r²SCAN+rVV10": [126, 113, 150], "r²SCAN": [125, 104, 139], "PBEsol": [124, 113, 145], "LDA": [132, 129, 164], "HSE06": [125, 100, 136]}, "C44_C55_C66_GPa": {"r²SCAN+rVV10": [93, 87, 127], "r²SCAN": [91, 80, 122], "PBEsol": [86, 80, 119], "LDA": [91, 89, 129], "HSE06": [92, 78, 121]}, "Hill_bulk_and_shear_moduli_GPa": {"r²SCAN+rVV10": [216, 111], "r²SCAN": [209, 108], "PBEsol": [209, 104], "LDA": [226, 111], "HSE06": [208, 108]}, "gap_eV": {"r²SCAN+rVV10": 3.89, "r²SCAN": 3.98, "PBEsol": 3.47, "LDA": 3.42, "HSE06": 5.09}, "lattice_constants_A": {"r²SCAN+rVV10": [5.246, 5.034, 5.069], "r²SCAN": [5.263, 5.046, 5.085], "PBEsol": [5.243, 5.033, 5.067], "LDA": [5.196, 4.992, 5.022], "HSE06": [5.26, 5.05, 5.088]}, "what_explains_them_in_r²SCAN+rVV10": {"volume_per_cation_site_A3": 33.46, "density_g_per_cm3": 10.142, "by_element": {"Y": {"coordination": 6.4, "bond_A": 2.257, "bader_charge_e": 2.24, "mean_born_charge_e": 3.96, "shift_against_O_pm_per_MV_per_cm": 1.03, "shift_against_O_pm_per_percent_of_strain": -2.04}, "Hf": {"coordination": 6.7, "bond_A": 2.129, "bader_charge_e": 2.73, "mean_born_charge_e": 5.17, "shift_against_O_pm_per_MV_per_cm": 0.74, "shift_against_O_pm_per_percent_of_strain": -1.06}, "O": {"coordination": 3.4, "bond_A": 2.132, "bader_charge_e": -1.37, "mean_born_charge_e": -2.59}}, "largest_shear_stress_that_the_held_shape_leaves_GPa": 0.5, "anions'_mean_polar_shift_A": 0.275, "vacancies'_and_guest_anions'_sites": [{"what": "anion vacancy", "bonded_sites": ["Hf", "Hf", "Y"], "nearest_dopant_A": 2.0}], "effective_polar_frequency_per_cm": 303, "ions'_part_of_the_permittivity_33": {"linear": 18.1, "between fields of ±1 MV/cm": 18.1}, "with_the_ions_clamped": {"e33_C_per_m2": 0.57, "C33_GPa": 442}, "ions'_part_of_e33_C_per_m2": {"linear": -2.1, "between strains of ±0.5%": -2.1}}}, "tetragonal (P4₂/nmc)": {"mean_static_permittivity": {"r²SCAN+rVV10": 77.7, "r²SCAN": 62.6, "PBEsol": 44.3, "LDA": 48.2, "HSE06": 55.6}, "static_permittivity's_principal_values": {"r²SCAN+rVV10": [19.8, 47.2, 166.2], "r²SCAN": [20.1, 56.6, 111.1], "PBEsol": [22.0, 49.1, 61.9], "LDA": [20.9, 55.1, 68.7], "HSE06": [20.7, 49.5, 96.5]}, "mean_optical_permittivity": {"r²SCAN+rVV10": 4.69, "r²SCAN": 4.66, "PBEsol": 5.09, "LDA": 5.13, "HSE06": 4.39}, "gap_eV": {"r²SCAN+rVV10": 4.78, "r²SCAN": 4.81, "PBEsol": 4.21, "LDA": 4.24, "HSE06": 5.94}, "lattice_constants_A": {"r²SCAN+rVV10": [5.161, 5.075, 5.081], "r²SCAN": [5.182, 5.089, 5.094], "PBEsol": [5.154, 5.074, 5.08], "LDA": [5.093, 5.026, 5.037], "HSE06": [5.173, 5.088, 5.093]}, "share_of_Hf_and_Zr_with_eight_bonds_of_those_that_vacancies_allow": {"r²SCAN+rVV10": 0.65, "r²SCAN": 0.5, "PBEsol": 0.46, "LDA": 0.72, "HSE06": 0.61}, "no_value": {"r²SCAN+rVV10": "It's unstable against some strain, so nothing that rests on its stiffness is given."}, "what_explains_them_in_r²SCAN+rVV10": {"volume_per_cation_site_A3": 33.27, "density_g_per_cm3": 10.201, "by_element": {"Y": {"coordination": 7.8, "bond_A": 2.303, "bader_charge_e": 2.26, "mean_born_charge_e": 3.96, "shift_against_O_pm_per_MV_per_cm": 3.42}, "Hf": {"coordination": 6.6, "bond_A": 2.132, "bader_charge_e": 2.73, "mean_born_charge_e": 5.21, "shift_against_O_pm_per_MV_per_cm": 3.51}, "O": {"coordination": 3.4, "bond_A": 2.142, "bader_charge_e": -1.37, "mean_born_charge_e": -2.61}}, "largest_shear_stress_that_the_held_shape_leaves_GPa": 1.2, "anions'_mean_tetragonal_shift_along_a_b_c_A": [0.24, 0.04, 0.03], "vacancies'_and_guest_anions'_sites": [{"what": "anion vacancy", "bonded_sites": ["Hf", "Hf", "Hf", "Hf"], "nearest_dopant_A": 4.0}], "effective_polar_frequency_per_cm": 144, "ions'_part_of_the_permittivity_33": {"linear": 77.6, "between fields of ±1 MV/cm": 82.3}}}, "monoclinic (P2₁/c)": {"mean_static_permittivity": {"r²SCAN+rVV10": 17.2, "r²SCAN": 17.6, "PBEsol": 18.1, "LDA": 17.3, "HSE06": 16.9}, "static_permittivity's_principal_values": {"r²SCAN+rVV10": [14.3, 18.0, 19.2], "r²SCAN": [14.7, 18.3, 19.6], "PBEsol": [15.1, 18.8, 20.4], "LDA": [14.3, 18.0, 19.5], "HSE06": [14.5, 17.5, 18.7]}, "mean_optical_permittivity": {"r²SCAN+rVV10": 4.52, "r²SCAN": 4.49, "PBEsol": 4.88, "LDA": 4.91, "HSE06": 4.21}, "Hill_bulk_and_shear_moduli_GPa": {"r²SCAN+rVV10": [188, 98]}, "gap_eV": {"r²SCAN+rVV10": 4.04, "r²SCAN": 4.14, "PBEsol": 3.62, "LDA": 3.54, "HSE06": 5.27}, "lattice_constants_A": {"r²SCAN+rVV10": [5.28, 5.114, 5.196], "r²SCAN": [5.31, 5.137, 5.195], "PBEsol": [5.288, 5.12, 5.188], "LDA": [5.232, 5.071, 5.154], "HSE06": [5.316, 5.148, 5.189]}, "what_explains_them_in_r²SCAN+rVV10": {"angles_deg": [90.0, 90.0, 99.2], "volume_per_cation_site_A3": 34.62, "density_g_per_cm3": 9.805, "by_element": {"Y": {"coordination": 6.4, "bond_A": 2.24, "bader_charge_e": 2.23, "mean_born_charge_e": 3.9, "shift_against_O_pm_per_MV_per_cm": 0.51}, "Hf": {"coordination": 6.6, "bond_A": 2.124, "bader_charge_e": 2.72, "mean_born_charge_e": 5.1, "shift_against_O_pm_per_MV_per_cm": 0.51}, "O": {"coordination": 3.4, "bond_A": 2.13, "bader_charge_e": -1.37, "mean_born_charge_e": -2.55}}, "largest_shear_stress_that_the_held_shape_leaves_GPa": 0.2, "vacancies'_and_guest_anions'_sites": [{"what": "anion vacancy", "bonded_sites": ["Hf", "Hf", "Y"], "nearest_dopant_A": 2.1}], "effective_polar_frequency_per_cm": 342, "ions'_part_of_the_permittivity_33": {"linear": 13.4, "between fields of ±1 MV/cm": 13.4}}}}, "changes": {"from": "HfO2 with Y on 6.25% of the cation sites and compensating vacancies on 1.56% of the O sites, stress-free", "the polar phase's mean static permittivity": {"r²SCAN+rVV10": 0.3, "r²SCAN": 0.4, "PBEsol": 0.3, "LDA": 0.2, "HSE06": 0.4, "methods_agree_on_the_sign": "too close to tell"}, "the polar phase's e33, in C/m²": {"r²SCAN+rVV10": -0.19, "r²SCAN": -0.19, "PBEsol": -0.18, "LDA": -0.19, "HSE06": -0.2, "methods_agree_on_the_sign": "yes"}, "the polar phase's d33 with its plane clamped, in pm/V": {"r²SCAN+rVV10": -0.55, "r²SCAN": -0.54, "PBEsol": -0.54, "LDA": -0.58, "HSE06": -0.56, "methods_agree_on_the_sign": "yes"}, "the tetragonal phase's mean static permittivity": {"r²SCAN+rVV10": 19.1, "r²SCAN": 31.6, "PBEsol": -15.1, "LDA": 6.2, "HSE06": 18.9, "methods_agree_on_the_sign": "no", "note": "In at least one method the other case's tetragonal cell is far from its pure phase."}, "the monoclinic phase's mean static permittivity": {"r²SCAN+rVV10": 0.1, "r²SCAN": 0.1, "PBEsol": 0.0, "LDA": 0.0, "HSE06": 0.0, "methods_agree_on_the_sign": "too close to tell"}}, "r²SCAN+rVV10_structure_of_the_polar_phase": {"cell_A": [[10.493, 0.0, 0.0], [0.0, 10.067, 0.0], [0.0, 0.0, 10.138]], "fractional_positions": {"Y": "0.9843 0.9897 0.9958; 0.9880 0.9942 0.4975", "Hf": "0.0139 0.7579 0.7478; 0.0156 0.7560 0.2501; 0.9815 0.4882 0.9970; 0.9821 0.4940 0.5043; 0.0153 0.2615 0.7494; 0.0114 0.2686 0.2670; 0.7658 0.9910 0.7473; 0.7663 0.9892 0.2465; 0.7345 0.7589 0.0005; 0.7347 0.7613 0.5002; 0.7642 0.4913 0.7497; 0.7653 0.4919 0.2493; 0.7299 0.2561 0.9980; 0.7296 0.2575 0.5017; 0.4812 0.9889 0.0013; 0.4824 0.9901 0.5012; 0.5168 0.7593 0.7494; 0.5167 0.7590 0.2518; 0.4885 0.4946 0.9993; 0.4840 0.4921 0.4985; 0.5157 0.2576 0.7481; 0.5168 0.2564 0.2511; 0.2629 0.9869 0.7534; 0.2640 0.9875 0.2548; 0.2327 0.7553 0.9999; 0.2338 0.7573 0.4992; 0.2671 0.4956 0.7481; 0.2675 0.4890 0.2480; 0.2525 0.2630 0.9911; 0.2350 0.2601 0.5028", "O": "0.8649 0.8528 0.8731; 0.8756 0.8481 0.6278; 0.8642 0.8523 0.3708; 0.8770 0.8437 0.1259; 0.9337 0.5861 0.8191; 0.8141 0.5886 0.5685; 0.9332 0.5852 0.3193; 0.8142 0.5840 0.0664; 0.8642 0.3538 0.8762; 0.8811 0.3568 0.6270; 0.8662 0.3533 0.3788; 0.8890 0.3494 0.1257; 0.9271 0.0936 0.8056; 0.8067 0.0915 0.5675; 0.9384 0.0878 0.2869; 0.8085 0.0905 0.0650; 0.6138 0.8952 0.8762; 0.6297 0.8961 0.6244; 0.6161 0.8943 0.3754; 0.6306 0.8950 0.1248; 0.6831 0.6601 0.8194; 0.5659 0.6605 0.5686; 0.6823 0.6579 0.3184; 0.5662 0.6608 0.0713; 0.6154 0.3949 0.8734; 0.6310 0.3952 0.6249; 0.6161 0.3947 0.3739; 0.6360 0.3923 0.1245; 0.6770 0.1589 0.8187; 0.5607 0.1617 0.5687; 0.6834 0.1590 0.3196; 0.5591 0.1595 0.0696; 0.3661 0.8550 0.8766; 0.3831 0.8562 0.6273; 0.3693 0.8526 0.3773; 0.3828 0.8545 0.1262; 0.4342 0.5925 0.8209; 0.3179 0.5903 0.5698; 0.4319 0.5879 0.3172; 0.3142 0.5831 0.0669; 0.3707 0.3591 0.8698; 0.3828 0.3559 0.6227; 0.3663 0.3539 0.3717; 0.3902 0.3566 0.1220; 0.4231 0.0966 0.8284; 0.3144 0.0903 0.5756; 0.4308 0.0890 0.3213; 0.3014 0.0900 0.0757; 0.1203 0.8835 0.8713; 0.1377 0.8882 0.6279; 0.1232 0.8849 0.3708; 0.1357 0.8871 0.1267; 0.1813 0.6553 0.8212; 0.0649 0.6613 0.5681; 0.1840 0.6533 0.3200; 0.0689 0.6485 0.0744; 0.1208 0.3923 0.8787; 0.1334 0.4020 0.6282; 0.1186 0.3989 0.3796; 0.1346 0.3569 0.1260; 0.1678 0.1476 0.8452; 0.0711 0.1740 0.5769; 0.1765 0.1553 0.3267"}}, "notes_on_the_results": {"doubts": ["In every method the tetragonal cell has distorted with the cell's own period, and only 46 to 72% of the Hf and Zr that could have eight bonds keep them. That can halve its permittivity.", "In r²SCAN+rVV10 the tetragonal cell would deform if it were wholly free, so its permittivity is only that of a held cell. The other methods weren't tested for that.", "The methods disagree widely on the tetragonal phase's mean static permittivity: from 44.3 to 77.7.", "The tetragonal phase's atoms moved further after its cell was relaxed, which leaves a stress of 0.4 GPa in PBEsol."]}, "run_times": ["one phase's search with PET-MAD, and its r²SCAN+rVV10 relaxations in our DFT code, 6 runs (95 atoms): 553 to 3,472 s each on 8 vCPUs (AMD EPYC, AMD EPYC 9755, Intel Xeon).", "r²SCAN+rVV10 relaxations and responses to fields and strains, for 3 phases, in our DFT code (95 atoms): 14,706 s on 8 vCPUs (AMD EPYC 9755).", "the phases relaxed again in r²SCAN, in our DFT code, with steps from PET-MAD (95 atoms): 270 s on 8 vCPUs (Intel Xeon).", "r²SCAN relaxations and responses to fields and strains, for 3 phases, in our DFT code (95 atoms): 1,894 s on 16 vCPUs (AMD EPYC).", "the phases relaxed again in PBEsol, in our DFT code, with steps from PET-MAD (95 atoms): 119 s on 8 vCPUs (Intel Xeon).", "PBEsol relaxations and responses to fields and strains, for 3 phases, in our DFT code (95 atoms): 1,753 s on 16 vCPUs (Intel Xeon).", "the phases relaxed again in LDA, in our DFT code, with steps from PET-MAD (95 atoms): 244 s on 8 vCPUs (AMD EPYC).", "LDA relaxations and responses to fields and strains, for 3 phases, in our DFT code (95 atoms): 4,624 s on 16 vCPUs (Intel Xeon).", "HSE06 relaxations and responses to fields and strains, for 3 phases, in our DFT code (95 atoms): 532 s on one H100."]}